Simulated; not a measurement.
{"formula": "Cu2GeTeS2", "space_group": "Imm2", "property": "band gap", "method": {"name": "HSE06, without phonons or spin–orbit coupling, but for the values that name the coupling", "program": "dft", "known_error": "In our tests on 80 compounds of Cu or Ag, HSE06 missed the measured gap by 0.35 eV on average, and was usually too narrow."}, "notes": ["HSE06's band edges were sought on its k-mesh, at points where the ground state's bands lie at or near their edges, and where its own levels pointed to a narrower gap. So a place that symmetry doesn't fix is usually taken from those bands, and is only rough.", "The change that spin–orbit coupling makes to the gap is from HSE06 made self-consistent with it.", "Coordinates of k are in the reciprocal axes of the conventional cell."], "structure": {"cell": {"a": 3.933, "b": 11.466, "c": 5.55}, "sites": [["Cu", "4d", 0, 0.3153, 0], ["Ge", "2a", 0, 0, 0.0869], ["Te", "2b", 0, 0.5, 0.2739], ["S", "4d", 0, 0.1706, 0.2858]], "relaxed_in": "r²SCAN", "starting_structure": "a calculated one, made by putting other elements into a structure from the Materials Project or the Crystallography Open Database and relaxing it with the learned potential PET-OMat"}, "values": {"band_gap_eV": 1.01, "gap_type": "indirect", "valence_top_at": "Γ", "conduction_bottom_at": "near k = (0, 1, 0.33)", "least_direct_gap_eV": 1.23, "least_direct_gap_at": "Γ", "band_gap_with_spin_orbit_eV": 1.0, "least_direct_gap_with_spin_orbit_eV": 1.22}, "ground_state": {"method": "r²SCAN", "program": "dft", "energy_above_hull_meV_per_atom": 25, "band_gap_eV": 0.34, "band_gap_with_spin_orbit_eV": 0.35, "magnetic_order": "none"}, "run_times": {"this_property": ["HSE06 single point with band energies (6 atoms, 135 k-points, bands at 8 k-points): 30 s on 16 vCPUs (AMD EPYC).", "HSE06 single point (6 atoms, 36 k-points): 5 s on 16 vCPUs (AMD EPYC).", "HSE06+SOC single point (6 atoms, 36 k-points): 28 s on 16 vCPUs (AMD EPYC).", "Together these used 17 vCPU-minutes."]}}